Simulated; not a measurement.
{"formula": "AuTeI3", "space_group": "P1", "property": "Mössbauer parameters", "of": {"nucleus": "197Au"}, "method": {"name": "r²SCAN+rVV10", "program": "dft", "known_error": "Those of linear gold(I) were 11 to 38% too small, and those of square-planar gold(III) up to 1.9 mm/s off, most of all where the measured one is near zero."}, "notes": ["Spin–orbit coupling is left out, which can move the gradients at and beside Au, Te and I. In our tests it moved some heavy elements' by next to nothing, and Bi's in Bi₂Se₃ by over half.", "The remaining notes are on the crystal's structure and ground state.", "With spin–orbit coupling a gap in r²SCAN+rVV10 is usually too narrow, so it needn't be nearer the real one than the gap without."], "caution": "The crystal's structure or ground state is in some doubt; see the notes after the results.", "structure": {"cell": {"a": 4.4, "b": 8.712, "c": 11.188, "alpha": 95.88, "beta": 110.97, "gamma": 101.75}, "sites": [["Au", "1a", 0, 0, 0], ["Au", "1a", 0.4829, 0.8649, 0.3277], ["Te", "1a", -0.0477, 0.2907, 0.6757], ["Te", "1a", 0.2739, 0.4058, 0.5032], ["I", "1a", -0.1777, 0.5792, 0.352], ["I", "1a", 0.2221, 0.7604, 0.0767], ["I", "1a", 0.1247, 0.1527, 0.299], ["I", "1a", 0.3197, 0.6325, 0.7565], ["I", "1a", 0.7521, 0.2322, 0.9226], ["I", "1a", 0.7589, 0.9435, 0.5834]], "relaxed_in": "r²SCAN+rVV10", "starting_structure": "a calculated one from the Alexandria database"}, "values": {"sites": {"Au1": {"isomer_shift_mm_per_s": null, "quadrupole_splitting_mm_per_s": -3.97, "Vzz_1e21_V_per_m2": -37.1, "asymmetry": 0.25, "Vzz_axis": "towards a neighbouring I"}, "Au2": {"isomer_shift_mm_per_s": null, "quadrupole_splitting_mm_per_s": -3.11, "Vzz_1e21_V_per_m2": -29.0, "asymmetry": 0.24, "Vzz_axis": "towards a neighbouring I"}}}, "ground_state": {"method": "r²SCAN+rVV10", "program": "dft", "energy_above_hull_meV_per_atom": 91, "magnetic_order": "none"}, "notes_on_the_results": {"notes": ["The parameters are for atoms at rest. Velocities are for the γ ray of 77.3 keV. The splitting has the sign of eQVzz, for the ground level's tabulated quadrupole moment Q of +547 mb (Stone, IAEA, INDC(NDS)-0833, 2021). A site's number counts its element's sites in the structure's order.", "At Au1 the isomer shift comes out as +0.80 mm/s.", "At Au2 the isomer shift comes out as −0.37 mm/s.", "By Löwdin's projections in the DFT code, Au1's d orbitals hold 9.77 electrons, and dxy + dx²−y² − (dxz + dyz)/2 − dz² is +0.17, with z along the axis of Vzz; Au2's d orbitals hold 9.77 electrons, and dxy + dx²−y² − (dxz + dyz)/2 − dz² is +0.14, with z along the axis of Vzz. These counts move charge from anions to cations, so they compare only between sites with like neighbours, and to about 0.03 electron. A positive imbalance makes Vzz more positive, but uneven p orbitals, which aren't counted, often outweigh it.", "The isomer shift is against a source in Pt, from the density at the nucleus by a straight line that is fitted to the measured shifts of 12 sites. It misses those by nearly a fifth of their range, so the shift isn't given as a value.", "The remaining notes are on the crystal's structure and ground state.", "The crystal's relaxation moved far from the starting structure.", "In our tests on compounds of Rh, Ir, Pd, Pt or Au with oxygen or a halogen, so narrow a gap in r²SCAN+rVV10 was typically 45 to 65% narrower than HSE06's, which may itself be too wide."]}, "run_times": {"this_property": ["r²SCAN+rVV10 single point with electric field gradients (10 atoms, 112 k-points): 1.7 min on 4 vCPUs (Intel Xeon).", "r²SCAN+rVV10 single point (10 atoms, 112 k-points): 66 s on 16 vCPUs (Intel Xeon).", "Together these used 25 vCPU-minutes."]}}